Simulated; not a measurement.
{"film": "borosilicate glass with four B to 15 Si", "guest": "Li", "charge": "+1", "method": "Plane-wave PAW DFT in our DFT code, at Γ, in fixed periodic cells with one added atom of the guest. Many starts were proposed by a learned potential, and r²SCAN found every structure here, with a cutoff of 330 eV, coarse grids and a held total spin. Energies are single points at those structures, with a free spin and the program's search for lower electronic states, in r²SCAN, r²SCAN+rVV10 and PBEsol at 570 eV, and in HSE06 and DD-PBE0 at 510 eV. (The cutoffs are smooth, and the program's warnings quote their upper ends, 10% higher.) Another method may prefer another site, spin or path than r²SCAN's. DD-PBE0 is PBE0 with 1/ε∞ of exact exchange, here 0.47. A full shell with a wide gap was tested for a magnetic state only in r²SCAN. There is no spin–orbit coupling, and no thermal or zero-point term. A cell's highest filled and lowest empty Kohn–Sham levels are given where they lie at the guest, shifted for its images, which can put them outside the gap.", "cells": "The film is modelled by 5 periodic cells, with no surface, which were chosen from 12 for a low energy and a wide gap. Each was built from chosen groups, with no dangling bond, by Wooten, Winer and Weaire's bond switching on our own rough springs, at a chosen 2.12 g/cm³, so its chemistry is assumed, and a deposited film has more defects. The learned potential PET-MAD-S 1.6 then relaxed each, with or without a brief anneal, and kept whichever of 40 or more local disturbances lowered it, and r²SCAN+rVV10 relaxed it to zero stress. This record uses 2 of them.", "check_against_measurements": "This film and charge haven't been checked. In the method's main check, which it missed, singly charged ions' barriers in SiO₂ and As₂Se₃ were about a quarter too low. Six looser comparisons were from 56% too low to 31% too high, and four disputed or doubtful measurements were missed by factors of 2 to 9.", "known_errors": "Cells' barriers scatter by a median 21% of their mean. A missed chain leaves a barrier too high, and a missed site too low. Searched twice as hard from another seed, 11 barriers under 2.8 eV moved by a mean of 7% (37% at worst). Higher ones are usually too high: 11 moved by a mean of 12% (39% at worst), mostly downwards. The RPA, at r²SCAN's structures, differed from 113 full shells' barriers by a mean of 4%, and VASP's r²SCAN from 14 barriers by 1%. In cells four times as large, 9 barriers at charge +1 moved by a mean of 1.4%, and 3 other saddles weren't found again. Real films have rarer and deeper traps, and other defects, than a few small cells do.", "film_alone": {"atoms_in_a_cell": {"Si": 30, "B": 8, "O": 72}, "density_g_per_cm3": 2.11, "r²SCAN_permittivity_at_Γ_as_a_median_of_three_cells": {"static": 3.62, "optical": 2.11}, "gap_at_Γ_eV": {"r²SCAN": 6.36, "r²SCAN+rVV10": 6.22, "PBEsol": 5.68, "HSE06": 7.48, "DD-PBE0": 10.54}}, "definitions": "A cell's barrier is the highest top on the lowest chain of hops found that takes the guest from its lowest site to a site at least 10 Å away, and counts from the lowest site. The search, in r²SCAN, pulled the guest from the low sites in many directions, ran elastic bands between some of them, converged the saddles that mattered, and relaxed to both sides of each. The other methods were run only at the first site and r²SCAN's one or two highest tops, so they can miss their own highest. It's that atom's own barrier, with no field and no other defect. The charge is the whole cell's, and the barrier has no correction for its images. The film's strain energy is that of its atoms as they stand, with the guest taken away, over the untouched film. Its lasting change compares the last site with the first, each emptied and relaxed. Two of the film's atoms count as bonded up to 0.33 Å over their covalent radii's sum, unless both are Si, Ge, B or P and they share two or more N, O or C neighbours. A bond is listed as broken or made only if their distance also changes by over 0.5 Å, and a metal's contacts with metals, Si or Ge aren't listed.", "this_charge's_mean_energy_over_the_stablest_at_mid-gap_eV": {"r²SCAN": 0.0, "HSE06": 0.0}, "mean_barrier_eV": {"r²SCAN": 0.64, "r²SCAN+rVV10": 0.63, "PBEsol": 0.59, "HSE06": 0.67, "DD-PBE0": 0.73}, "methods_spread_percent_of_r²SCAN's": 22, "methods_agree_on_the_cells'_order": true, "rates": {"about": "log₁₀ of the rate a second of such a move, from each method's mean barrier, with an assumed prefactor of 10¹³ a second, no field, and the film and the charge unchanged. An error of 0.2 eV is 1.5 powers of ten at 400 °C.", "100 °C": {"r²SCAN": 4.4, "r²SCAN+rVV10": 4.5, "PBEsol": 5.0, "HSE06": 4.0, "DD-PBE0": 3.1, "r²SCAN's_slowest_and_fastest_cells": [4.2, 4.6]}, "400 °C": {"r²SCAN": 8.2, "r²SCAN+rVV10": 8.3, "PBEsol": 8.6, "HSE06": 8.0, "DD-PBE0": 7.5, "r²SCAN's_slowest_and_fastest_cells": [8.1, 8.3]}}, "by_cell": {"cell 1": {"search": "92 pulls and 17 bands met 36 sites and 18 converged saddles, in 5,746 force calls, of which the last 3,598 gained little or nothing.", "barrier_eV": {"r²SCAN": 0.65, "r²SCAN+rVV10": 0.65, "PBEsol": 0.62, "HSE06": 0.68, "DD-PBE0": 0.74, "RPA on r²SCAN's orbitals, at Γ only, with a screening cutoff of 400 eV": 0.68}, "r²SCAN": {"lowest_site": {"film's_bonds_changed": "none", "neighbours_Å": "O 1.94, O 1.95, O 1.98, O 2.08", "guest's_Bader_charge_e": 0.91, "cell's_moment_μB": 0, "film's_strain_energy_eV": 0.54, "atoms_within_3.6_Å_of_the_guest_xyz": "O -0.57 0.40 -1.81; O 1.50 -0.73 1.01; O -1.88 0.63 0.08; O 0.61 1.61 1.16; B -1.81 0.74 -1.29; Si 1.87 0.72 1.73; O 0.92 -2.92 -0.30; Si 1.82 -2.35 0.92; Si -2.37 1.59 1.34; B 0.00 2.79 1.57; Si 0.07 1.13 -3.17; O -1.35 2.87 1.40; O -2.20 0.75 2.70"}, "highest_top": {"distance_from_the_lowest_site_Å": 4.2, "film's_bonds_changed_since_then": "none", "neighbours_Å": "O 1.92, O 1.93, O 2.18", "guest's_Bader_charge_e": 0.92, "cell's_moment_μB": 0, "film's_strain_energy_eV": 0.61, "atoms_within_3.6_Å_of_the_guest_xyz": "O 0.90 1.24 1.16; O -0.36 -1.79 -0.62; O -2.14 -0.12 -0.39; O -1.59 1.68 1.42; Si -1.99 -1.72 -0.66; Si -2.31 1.44 -0.02; Si 1.08 -2.54 -0.76; O -1.46 2.19 -1.17; O 2.02 -1.50 -1.54; Si -0.17 2.24 1.96; Si 2.47 1.56 0.80; O 1.74 -2.71 0.71; O 2.48 2.09 -0.71; O -0.13 -2.67 2.11; O 3.28 0.19 1.00"}, "hops": [{"top_eV": 0.6, "neighbours_at_the_top_Å": "O 2.11, O 2.13, O 2.41", "next_site_eV": 0.53, "neighbours_there_Å": "O 2.10, O 2.12, O 2.26, O 2.30", "guest_moves_Å": 3.3, "film's_largest_move_Å": 0.6}, {"top_eV": 0.65, "neighbours_at_the_top_Å": "O 1.92, O 1.93, O 2.18", "next_site_eV": 0.28, "neighbours_there_Å": "O 1.99, O 2.00, O 2.08, O 2.31", "guest_moves_Å": 2.3, "film's_largest_move_Å": 0.5}, {"top_eV": 0.45, "neighbours_at_the_top_Å": "O 1.92, O 2.10, O 2.14, O 2.40", "next_site_eV": 0.18, "neighbours_there_Å": "O 1.88, O 2.00, O 2.03", "guest_moves_Å": 2.6, "film's_largest_move_Å": 0.8}, {"top_eV": 0.64, "neighbours_at_the_top_Å": "O 1.96, O 2.13, O 2.35, O 2.53", "next_site_eV": 0.26, "neighbours_there_Å": "O 1.92, O 2.01, O 2.15, O 2.16, O 2.37", "guest_moves_Å": 5.2, "film's_largest_move_Å": 0.6, "lesser_sites_passed": 1}, {"top_eV": 0.48, "neighbours_at_the_top_Å": "O 1.89, O 1.95, O 2.16", "next_site_eV": 0.38, "neighbours_there_Å": "O 1.96, O 2.02, O 2.08", "guest_moves_Å": 2.2, "film's_largest_move_Å": 0.6}, {"top_eV": 0.65, "neighbours_at_the_top_Å": "O 2.00, O 2.08", "next_site_eV": 0.1, "neighbours_there_Å": "O 1.88, O 1.99, O 2.17, O 2.22, O 2.32", "guest_moves_Å": 3.9, "film's_largest_move_Å": 0.3}], "film's_bonds_changed_at_the_end": "none", "lasting_change_in_the_film_eV": 0.0}}, "cell 2": {"search": "148 pulls and 5 bands met 49 sites and 14 converged saddles, in 7,037 force calls, of which the last 3,596 gained little or nothing.", "barrier_eV": {"r²SCAN": 0.62, "r²SCAN+rVV10": 0.61, "PBEsol": 0.56, "HSE06": 0.65, "DD-PBE0": 0.71}, "r²SCAN": {"lowest_site": {"film's_bonds_changed": "none", "neighbours_Å": "O 1.93, O 2.00, O 2.14, O 2.52", "guest's_Bader_charge_e": 0.93, "cell's_moment_μB": 0, "film's_strain_energy_eV": 0.49, "atoms_within_3.6_Å_of_the_guest_xyz": "O -1.50 0.84 0.87; O 1.02 -0.35 1.68; O 0.69 -2.02 -0.11; O -1.96 0.80 -1.37; B -2.40 1.12 -0.13; Si 1.43 -1.92 1.34; B -1.72 0.85 2.26; O -2.28 -1.93 0.84; B 1.61 0.39 2.71; Si 0.09 -3.18 -1.10; O 1.90 1.69 2.49; B -2.47 -2.55 -0.36"}, "highest_top": {"distance_from_the_lowest_site_Å": 9.0, "film's_bonds_changed_since_then": "none", "neighbours_Å": "O 1.91, O 2.00, O 2.21, O 2.50", "guest's_Bader_charge_e": 0.92, "cell's_moment_μB": 0, "film's_strain_energy_eV": 0.65, "atoms_within_3.6_Å_of_the_guest_xyz": "O -1.72 0.82 0.17; O 0.87 -0.30 1.78; O 2.19 -0.07 -0.29; O -1.72 -1.72 0.59; Si 2.10 -1.05 0.99; O -0.09 2.57 -0.64; O 0.98 -0.19 -2.59; Si -2.61 -0.39 0.85; Si -1.65 2.15 -0.80; O 1.51 -2.44 0.43; Si 2.29 0.40 -1.85; B 0.62 0.21 3.05; O -0.56 0.85 3.25; O -0.59 -2.23 -2.55; O -1.92 1.71 -2.32; O 2.18 2.00 -1.83"}, "hops": [{"top_eV": 0.59, "neighbours_at_the_top_Å": "O 2.00, O 2.02, O 2.25", "next_site_eV": 0.25, "neighbours_there_Å": "O 2.02, O 2.05, O 2.19, O 2.29, O 2.32", "guest_moves_Å": 8.0, "film's_largest_move_Å": 0.7, "lesser_sites_passed": 6}, {"top_eV": 0.62, "neighbours_at_the_top_Å": "O 1.91, O 2.00, O 2.21, O 2.50", "next_site_eV": 0.35, "neighbours_there_Å": "O 1.92, O 1.97, O 2.00, O 2.14", "guest_moves_Å": 2.7, "film's_largest_move_Å": 0.4}], "film's_bonds_changed_at_the_end": "none", "lasting_change_in_the_film_eV": 0.0}}}, "run_times": ["further relaxations at one charge, in r²SCAN at the searches' cutoff, in our DFT code, 2 runs (111 atoms): 1,614 to 1,946 s each on 8 vCPUs (AMD EPYC).", "a stretch of the search for hops, in r²SCAN at the searches' cutoff, in our DFT code, 4 runs (111 atoms): 4,624 to 7,340 s each on 8 vCPUs (AMD EPYC).", "single points in r²SCAN, with the search for lower states, in our DFT code, 5 runs (110 to 111 atoms): 116 to 737 s each on 8 vCPUs (AMD EPYC, Intel Xeon).", "single points in r²SCAN, then r²SCAN+rVV10, then PBEsol, with the search for lower states, in our DFT code, 6 runs (111 atoms): 62 to 96 s each on 8 vCPUs (AMD EPYC).", "single points in HSE06, then DD-PBE0, with the search for lower states, in our DFT code, 6 runs (111 atoms): 13 to 14 s each on one H200.", "relaxations of the film with the guest taken out, in r²SCAN at the searches' cutoff, in our DFT code, 2 runs (110 atoms): 194 to 243 s each on 4 vCPUs (AMD EPYC).", "single point with r²SCAN, then the RPA, in our DFT code, 3 runs (111 atoms): 41 to 43 s each on one H200."]}